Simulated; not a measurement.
{"formula": "LaIrGeSi2", "space_group": "I4mm", "property": "Bader charges", "method": {"name": "r²SCAN, with Bader's analysis of the density", "program": "our DFT code", "known_error": "In our tests on over 100 crystals, our DFT code's and VASP's mean charges of an element differed by 0.01 e in the median, and by about 0.3 e at most, in perchlorates, where our DFT code's match a calculation with all the electrons."}, "notes": ["A Bader charge is not an oxidation state: in a salt it's usually smaller, and in an alloy it also counts how the atoms share the space.", "Our own script averages the atoms' charges, and gives any maximum of the density on a bond between two like atoms of a non-metal or metalloid to those atoms.", "Electrons between the atoms, as in an electride, count as an atom's unless the density has a maximum there.", "The values leave out spin–orbit coupling."], "structure": {"cell": {"a": 4.326, "c": 10.031}, "sites": [["La", "2a", 0, 0, 0], ["Ir", "2a", 0, 0, 0.3363], ["Ge", "2a", 0, 0, 0.5823], ["Si", "4b", 0, 0.5, 0.2375]], "relaxed_in": "r²SCAN", "starting_structure": "a calculated one from the Open Quantum Materials Database"}, "values": {"mean_charges_e": {"La": 1.58, "Ir": -2.04, "Ge": -0.51, "Si": 0.49}, "mean_basin_volumes_Å3": {"La": 20.7, "Ir": 24.9, "Ge": 19.2, "Si": 14.6}}, "ground_state": {"method": "r²SCAN", "program": "our DFT code", "energy_above_hull_meV_per_atom": 0, "magnetic_order": "none"}, "run_times": {"this_property": ["Our DFT code, r²SCAN single point with Bader charges (5 atoms, 972 k-points): 21 s on 4 vCPUs (AMD EPYC)."]}}